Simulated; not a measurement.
{"what": "The passage of one Li atom through monolayer 1H-MoSe₂ with two Se vacancies, one in each face and as close as they can be.", "series": ["Metals through monolayer 1H-MoSe₂ with two Se vacancies, one in each face and as close as they can be (the metal changes)", "Li through openings in monolayer 1H-MoSe₂ (the opening changes)", "Li through sheets with two chalcogen vacancies, one in each face and as close as they can be (the sheet changes)"], "method": "Plane-wave PAW DFT in our DFT code, with a smooth cutoff about 450 eV, Gaussian smearing of 0.01 eV, a dipole correction and a search for lower electronic states at each minimum and top. Structures, and every value that names no other method, are from r²SCAN+rVV10 on Γ alone, at its own lattice constant. The values of HSE06+rVV10, rev-vdW-DF2, RPBE are single points at those structures, and not their own minima or saddles. HSE06's rVV10 has our DFT code's own fitted damping. RPBE has no dispersion. VASP 6.6.1 repeated r²SCAN+rVV10's single points with its own PAW datasets, at 600 eV. Each value under energies includes the change that r²SCAN+rVV10 gave on a Γ-centred 3×3 k-mesh. The periodic cell is neutral, with one guest, and the sheet free-standing, with no substrate, metal film or field. Energies are static, with no zero-point or thermal terms, and with collinear spin and no spin–orbit coupling.", "search": "The learned potential PET-MAD-S 1.6 proposed the structures: it dropped the atom on up to ten spots of each face (or of one, where they're alike) and put it at 16 random places in the sheet, all within 2.5 Å of the defect's middle, and relaxed 14 ways through, of which 2 had their minima relaxed in DFT. The minima and tops given here were then relaxed in r²SCAN+rVV10, with every atom free and the cell fixed, the tops by a climbing elastic band. The atom was also dropped into the widest channel in r²SCAN+rVV10 itself. The path is the lowest over all those hops, which may be joined through copies by symmetry. Hops that looked far lower than the highest weren't climbed. No path was tried on which the atom stays behind in place of one of the sheet's, so a lower route may exist. The landings and the path were chosen on the coarser k-mesh. In choosing the deepest minimum, one more within 0.15 eV of the lowest was also compared on the finer one.", "lab_check": "The barriers are unchecked, as we found no measured one for a metal's passage through a known opening. Against related measurements, mostly on supported sheets or bulk crystals, r²SCAN+rVV10 missed two of our marks. Taking a top under the free atom's energy plus 0.3 eV as passable, it gave 4 of 5 reported outcomes (3 of them inferred with DFT's help), but not the only one that was blocked, Au at bilayer silica. For K on graphene it gave a binding 46% (0.46 eV) stronger, and a height just over 7% lower, than those on graphite, against marks of 25% and 7%. It met our marks on 6 bond lengths in graphene's holes (1.2% off on average; 4 are EXAFS fits of N-doped carbon powders) and on adatoms' sites and magnetism (5 of 6 right, but not Co's site).", "known_errors": "The search can miss a lower path or minimum. A second one, with other random starts and twice the effort, moved 5 of 58 random cases' barriers by over 0.1 eV: one down by 0.4 eV (53%), and four up by 8 to 14%. Another learned potential led DFT to a barrier over 0.1 eV lower in 2 of 27 (by 4 to 5%), and to such a deeper minimum in 1 of 28 (by 7% of its binding). Cells about twice as large moved 10 barriers by 0.05 eV on average (1.5% of their mean, but 45% of the smallest), and their binding energies by up to 7%, though the cases that depend most on the k-mesh weren't among them. In 4 cases VASP, on the same structures, differed by up to 0.02 eV in the barrier (at most 8%) and up to 0.13 eV in the binding energy (29% of that one).", "definitions": "A minimum counts if the guest has pulled none of the sheet's atoms from its place and lies within 3.3 Å of the defect's axis, or else only where no other was found. A landing is the lowest such one that an atom dropped from that side relaxed into, which can lie within the sheet, or at which the proposed paths stopped at over 2.2 Å from the middle on that side, if the way from there has the same top. A barrier is the path's top over that landing, so it leaves out the energy to get away again afterwards. The binding energy is the free atom's and the empty sheet's, less that of the deepest minimum that counts, which needn't lie on the path. A height is over the sheet's middle plane, as that lies about the atom. The solid metal is bcc Li.", "empty_sheet": {"cell": "Mo27Se52", "unstrained_lattice_constant_A": 3.304, "faces_are_alike": true, "widest_straight_channel_radius_to_the_nuclei_A": 1.78, "cell_moment_muB": {"r²SCAN+rVV10": 0.0, "HSE06+rVV10": 0.0, "rev-vdW-DF2": 0.0, "RPBE": 0.0, "r²SCAN+rVV10 in VASP": 0.0}, "highest_filled_and_lowest_empty_level_from_the_upper_vacuum_eV": {"r²SCAN+rVV10": [-5.6, -4.43], "HSE06+rVV10": [-5.84, -4.25]}, "about": "This is the lowest form that was found from starts near the plain cut. One whose atoms have hopped to other sites could be lower.", "largest_move_as_the_opening_relaxed_A": 0.28}, "free_atom_moment_muB": {"r²SCAN+rVV10": 1.0, "HSE06+rVV10": 1.0, "rev-vdW-DF2": 1.0, "RPBE": 1.0, "r²SCAN+rVV10 in VASP": 1.0}, "energies": {"barrier_from_above_eV": {"r²SCAN+rVV10": 3.75, "HSE06+rVV10": 3.49, "rev-vdW-DF2": 3.98, "RPBE": 3.92, "r²SCAN+rVV10 in VASP": 3.76}, "binding_energy_eV": {"r²SCAN+rVV10": 2.45, "HSE06+rVV10": 2.6, "rev-vdW-DF2": 2.25, "RPBE": 2.01, "r²SCAN+rVV10 in VASP": 2.46}, "top_over_the_free_atom_eV": {"r²SCAN+rVV10": 1.3, "HSE06+rVV10": 0.89, "rev-vdW-DF2": 1.73, "RPBE": 1.91, "r²SCAN+rVV10 in VASP": 1.3}, "deepest_minimum_over_the_solid_metal_eV": {"r²SCAN+rVV10": -0.83}, "top_over_the_solid_metal_eV": {"r²SCAN+rVV10": 2.92}, "deepest_minimum_over_an_adatom_on_the_perfect_sheet_eV": {"r²SCAN+rVV10": -0.86, "HSE06+rVV10": -0.97, "rev-vdW-DF2": -0.85, "RPBE": -0.93}, "top_over_an_adatom_on_the_perfect_sheet_eV": {"r²SCAN+rVV10": 2.89, "HSE06+rVV10": 2.52, "rev-vdW-DF2": 3.13, "RPBE": 2.99}}, "agreement": {"barrier_from_above": "The 4 functionals span 0.49 eV (13% of r²SCAN+rVV10's value), and agree on the sign.", "binding_energy": "The 4 functionals span 0.59 eV (24% of r²SCAN+rVV10's value), and agree on the sign.", "top_over_the_free_atom": "The 4 functionals span 1.02 eV (78% of r²SCAN+rVV10's value), and agree on the sign."}, "rates": {"about": "log₁₀ of the passages a second of an atom at the upper landing, by Arrhenius's law with an assumed, and not calculated, attempt frequency of 10¹³ per second. It leaves out getting away on the far side, and the atom's leaving by easier ways.", "at_100_C": {"r²SCAN+rVV10": -37.6, "HSE06+rVV10": -34.1, "rev-vdW-DF2": -40.8, "RPBE": -39.9, "spread_in_decades": 6.6}, "at_400_C": {"r²SCAN+rVV10": -15.1, "HSE06+rVV10": -13.1, "rev-vdW-DF2": -16.8, "RPBE": -16.3, "spread_in_decades": 3.7}}, "landing_from_above": {"height_A": 2.49, "nearest_neighbours_A": {"Mo": [2.95, 3.01, 3.03]}, "guest_hirshfeld_moment_muB": 0.01, "guest_bader_charge_e": 0.92, "largest_move_of_a_sheet_atom_A": 0.11, "cell_moment_muB": {"r²SCAN+rVV10": 1.0, "HSE06+rVV10": 1.0, "rev-vdW-DF2": 1.0, "RPBE": 1.0, "r²SCAN+rVV10 in VASP": 1.0}, "highest_filled_and_lowest_empty_level_from_the_upper_vacuum_eV": {"r²SCAN+rVV10": [-4.7, -4.1], "HSE06+rVV10": [-5.08, -3.94]}}, "top_of_the_path": {"height_A": -0.13, "nearest_neighbours_A": {"Mo": [2.25, 2.25, 2.26], "Se": [2.37, 2.37, 2.49, 2.49]}, "guest_hirshfeld_moment_muB": 0.03, "guest_bader_charge_e": 0.79, "sheet_bonds_opened": ["Mo–Mo from 2.82 to 3.75 Å"], "largest_move_of_a_sheet_atom_A": 0.51, "cell_moment_muB": {"r²SCAN+rVV10": 1.0, "HSE06+rVV10": 1.0, "rev-vdW-DF2": 1.0, "RPBE": 1.0, "r²SCAN+rVV10 in VASP": 1.0}, "highest_filled_and_lowest_empty_level_from_the_upper_vacuum_eV": {"r²SCAN+rVV10": [-5.54, -4.65], "HSE06+rVV10": [-5.77, -4.47]}, "energy_of_bending_the_sheet_alone_eV": 2.54}, "path": {"about": "From above to below, in r²SCAN+rVV10, without the finer mesh. Energies count from the landing from above, and the images' include the smearing's entropy.", "steps": [{"minimum_eV": 0.0, "height_A": 2.49, "nearest_neighbours_A": {"Mo": [2.95, 3.01, 3.03]}}, {"hop": "climbed", "top_eV": 3.75, "images_height_A": [2.49, 2.4, 1.6, 0.49, -0.13, -1.02, -1.72, -2.46, -2.49], "images_eV": [0.0, 0.04, 1.3, 3.7, 3.75, 2.9, 1.02, 0.01, 0.0], "images_cell_moment_muB": [1.0, 1.0, 1.0, 1.0, 1.0, 1.0, 1.0, 1.0, 1.0]}, {"minimum_eV": 0.0, "height_A": -2.49, "nearest_neighbours_A": {"Mo": [2.95, 3.01, 3.03]}}], "crosses_this_far_from_the_axis_A": 1.8}, "structures": {"about": "Cartesian positions in Å, from r²SCAN+rVV10, of the guest and of 24 of the sheet's atoms about its way.", "cell": [[14.866, 8.583, 0.0], [-14.866, 8.583, 0.0], [0.0, 0.0, 17.0]], "empty": ["Mo 3.24 -1.87 0.00", "Mo 1.41 0.81 0.00", "Se 3.15 0.02 1.65", "Se 3.15 0.02 -1.65", "Mo 4.89 0.96 0.00", "Mo -1.41 0.81 0.00", "Mo -3.28 3.76 0.00", "Se -1.59 2.72 1.65", "Se -1.59 2.72 -1.65", "Mo 0.00 3.74 0.00", "Se 1.59 2.72 1.65", "Se 1.59 2.72 -1.65", "Se 0.00 5.68 1.65", "Se 0.00 5.68 -1.65", "Mo 3.28 3.76 0.00", "Mo -3.24 -1.87 0.00", "Se -1.56 -2.74 1.65", "Se -1.56 -2.74 -1.65", "Mo 0.00 -1.63 0.00", "Se 1.56 -2.74 1.65", "Se 1.56 -2.74 -1.65", "Mo -4.89 0.96 0.00", "Se -3.15 0.02 1.65", "Se -3.15 0.02 -1.65"], "landing_from_above": ["Li 0.02 0.00 2.48", "Mo 3.28 -1.87 -0.01", "Mo 1.51 0.76 -0.02", "Se 3.21 0.00 1.66", "Se 3.22 0.01 -1.68", "Mo 4.92 0.95 0.00", "Mo -1.51 0.77 -0.02", "Mo -3.28 3.76 0.00", "Se -1.60 2.71 1.63", "Se -1.60 2.73 -1.65", "Mo 0.00 3.75 0.00", "Se 1.60 2.71 1.63", "Se 1.60 2.73 -1.65", "Se 0.00 5.68 1.65", "Se 0.00 5.68 -1.65", "Mo 3.28 3.76 0.00", "Mo -3.28 -1.87 0.00", "Se -1.57 -2.71 1.65", "Se -1.58 -2.72 -1.65", "Mo 0.00 -1.58 -0.01", "Se 1.58 -2.71 1.65", "Se 1.58 -2.72 -1.65", "Mo -4.92 0.95 0.00", "Se -3.21 0.01 1.66", "Se -3.22 0.01 -1.67"], "top_of_the_path": ["Li 0.00 1.84 -0.15", "Mo 3.34 -1.91 0.00", "Mo 1.88 0.62 0.00", "Se 3.39 -0.07 1.76", "Se 3.40 -0.08 -1.76", "Mo 4.98 0.92 0.00", "Mo -1.87 0.61 0.00", "Mo -3.31 3.77 -0.01", "Se -1.58 2.72 1.56", "Se -1.62 2.73 -1.62", "Mo 0.00 4.10 -0.02", "Se 1.58 2.72 1.56", "Se 1.62 2.73 -1.62", "Se 0.00 5.83 1.73", "Se 0.00 5.85 -1.76", "Mo 3.31 3.77 -0.01", "Mo -3.34 -1.91 0.00", "Se -1.58 -2.72 1.64", "Se -1.58 -2.72 -1.64", "Mo 0.00 -1.62 0.00", "Se 1.58 -2.72 1.64", "Se 1.58 -2.72 -1.64", "Mo -4.98 0.92 0.00", "Se -3.39 -0.07 1.76", "Se -3.40 -0.08 -1.75"]}, "run_times": ["relaxation with r²SCAN+rVV10 in our DFT code (3 atoms): 7 s on 8 vCPUs (AMD EPYC).", "starting structures, relaxed by the learned potential PET-MAD-S 1.6 (79 atoms): 41 s on 4 vCPUs (AMD EPYC).", "r²SCAN+rVV10 relaxations in our DFT code, with searches for lower electronic states, 18 runs (79 to 80 atoms): 153 to 471 s each on 16 vCPUs (AMD EPYC, Intel Xeon).", "a search for resting places and paths, by the learned potential PET-MAD-S 1.6 (80 atoms): 895 s on 8 vCPUs (AMD EPYC).", "r²SCAN+rVV10 climbing elastic band in our DFT code, with a search for lower electronic states at its top, 2 runs (80 atoms): 2,743 to 3,804 s each on 16 vCPUs (AMD EPYC).", "single points in our DFT code, with searches for lower electronic states, by r²SCAN+rVV10, rev-vdW-DF2, RPBE, 5 runs (1 to 80 atoms): 48 to 1,814 s each on 16 vCPUs (AMD EPYC, Intel Xeon 6975P-C).", "HSE06+rVV10 single point in our DFT code, started from r²SCAN+rVV10's, with searches for lower electronic states, 4 runs (1 to 80 atoms): 12 to 49 s each on one H200.", "single points in our DFT code, with searches for lower electronic states, by r²SCAN+rVV10 (79 atoms): 389 s on 16 vCPUs (Intel Xeon).", "r²SCAN+rVV10 relaxation of the solid metal in our DFT code (1 atoms): 15 s on 8 vCPUs (AMD EPYC)."]}